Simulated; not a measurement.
{"formula": "AgO", "space_group": "I4_1/a", "property": "elastic stiffness", "method": {"name": "r²SCAN, from the stresses under strains of about 1% with the atoms relaxed, at 0 K", "program": "dft", "known_error": "In our tests of r²SCAN on semiconductors and insulators without moments, the bulk modulus was typically 6% from the measured one (167 crystals), and the shear modulus 4%, mostly too high (57)."}, "notes": ["The constants are the independent ones, in Voigt's notation, with x along a and y in the plane of a and b.", "The first three moduli are a polycrystal's, as Hill's means of Reuss's and Voigt's bounds, and they give the sound speeds and the Debye temperature. The hydrostatic bulk modulus is a single crystal's, in the limit of zero pressure. The minimum conductivity is Cahill's estimate of what vibrations alone would carry in the same solid fully disordered, at high temperature, and isn't the crystal's.", "An elastically stable crystal can still have unstable vibrations."], "caution": "The crystal's structure or ground state is in some doubt; see the notes after the results.", "values": {"bulk_modulus_GPa": 82.5, "shear_modulus_GPa": 22.8, "young_modulus_GPa": 62.5, "poisson_ratio": 0.37, "elastically_stable": true, "elastic_constants_GPa": {"C11": 110, "C12": 81.5, "C13": 67.1, "C33": 97.4, "C44": 36.0, "C66": 16.8, "C16": 2.0}, "density_g_per_cm3": 7.65, "hydrostatic_bulk_modulus_GPa": 81.8, "bulk_modulus_bounds_GPa": [81.8, 83.2], "shear_modulus_bounds_GPa": [21.0, 24.6], "universal_anisotropy_index": 0.88, "bulk_over_shear_modulus": 3.63, "young_moduli_along_x_y_z_GPa": [43.9, 43.9, 50.4], "linear_compressibilities_along_x_y_z_per_TPa": [3.13, 3.13, 5.95], "longitudinal_sound_speed_km_per_s": 3.84, "transverse_sound_speed_km_per_s": 1.72, "mean_sound_speed_km_per_s": 1.95, "debye_temperature_K": 244, "minimum_lattice_thermal_conductivity_W_per_m_K": 0.72}, "measured": ["Measured on Ag2O2 (P21/c): density 7.44 g/cm³ (293 K).", "Measured on AgO (P21/c): density 7.48 g/cm³.", "Measured on AgO (P21/c): density 7.5 g/cm³ (298 K)."], "structure": {"origin_choice": 2, "cell": {"a": 6.829, "c": 9.225}, "sites": [["Ag", "8c", 0, 0, 0], ["Ag", "8d", 0, 0, 0.5], ["O", "16f", 0.0836, 0.009, 0.2112]], "relaxed_in": "r²SCAN", "starting_structure": "a measured one from the Crystallography Open Database"}, "ground_state": {"method": "r²SCAN", "program": "dft", "energy_above_hull_meV_per_atom": 0, "magnetic_order": "none"}, "notes_on_the_results": {"notes": ["The remaining notes are on the crystal's structure and ground state.", "In r²SCAN, a gap as narrow as this crystal's is often half the real one, or less."]}, "run_times": {"this_property": ["r²SCAN relaxation in a fixed cell for the elastic constants, 5 runs (16 atoms, 10×10×10 k-mesh): from 32 s (1 step) to 4.0 min (4 steps) on 16 vCPUs (AMD EPYC), summing to 13 min.", "r²SCAN single point for the elastic constants (16 atoms, 10×10×10 k-mesh): 19 s on 16 vCPUs (AMD EPYC).", "Together these used 3.5 vCPU-hours."]}}